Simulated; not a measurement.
{"title": "Diffusion of Al through Ta₂N, by Ta vacancies", "series": ["Al in conducting nitrides, on a metal's site", "Guests in Ta₂N, on the Ta site"], "method": "Plane-wave PAW DFT in our DFT code, in a neutral periodic cell of the ideal crystal, of fixed size, at 0 K, with no zero-point energy or spin–orbit coupling. The learned potential PET-OMat-S 1.0 proposed starting structures, and gives none of the values. r²SCAN relaxed them with quicker settings: a 2×2×2 k-mesh, a smearing of 0.2 eV, coarser grids, larger cores for a host's late metals, and plane waves that fade out around 390 eV. r²SCAN's energies are single points at those structures, on a 6×6×6 mesh (interpolated from a coarser one) with that cutoff at 510 eV and a search for lower electronic and magnetic states, and are extrapolated from a smearing of 0.1 eV to none. PBEsol, RPBE and optB86b-vdW gave single points on the coarse mesh, with spin only where r²SCAN has moments and with those structures stretched to each one's own lattice, and take r²SCAN's correction for the mesh. HSE06 did likewise at r²SCAN's lattice, for r²SCAN's lowest form and highest saddle alone, though a hybrid on so coarse a mesh is unreliable in a conductor. Tantalum has 13 valence electrons.", "search": "The potential found 24 forms and tried 87 paths between them. r²SCAN then made 19 relaxations, screened the saddles that could matter by single points, and made 13 climbing-image elastic bands, from bent starts. No saddle's vibrations were calculated. The search allows one vacancy, within 5.5 Å of the guest, and at most one host atom on a wrong site, so it leaves out clusters of vacancies. This is diffusion through the perfect lattice, while in a real film grain boundaries are often much faster.", "definitions": "The migration barrier is the highest saddle of the lowest path found on which the guest can travel without end, over the defect's lowest form. The pair has to travel as a whole, so the vacancy must also get round the guest, or leave it and come back. A binding energy is positive where the two attract. The activation energies are the highest saddle over the lone guest on its site, with and without the cost of making the vacancy, and hold at low temperature while few guests are paired. But where a vacancy costs less than the binding energy, most guests on these sites are paired in equilibrium, so the one with equilibrium vacancies counts from the pair, and equals the migration barrier. Clusters aren't allowed for. A guest that prefers another sort of site has to pay that difference too. A removed host atom goes to a reservoir at either of two limits. Each is where the host meets that pure element (body-centred cubic Ta; N₂ gas) or, if that comes first, where the other element's vacancies cost nothing. Each method has its own limits, which are named as in r²SCAN. These are outer bounds, which ignore antisites, the host's other compounds and any that the guest would form. A relaxation volume is by how much the defect would swell the crystal at a fixed shape (which the bulk modulus also assumes), and directions are on the conventional cell's three axes.", "known_errors": "Against measurements, the main method's activation energies with equilibrium vacancies, taken at a pure element's chemical potential or midway between the two and not at these records' narrower limits, were 51% off on average (2.25 eV, and at worst 101% too high, for Mo in MoSi₂) for 10 cases in TiC, ZrC, NbC, NiAl, MoSi₂, TiSi₂, CoSi₂ and TiN, and 9 were too high. That misses our mark for the values. The other functionals erred alike. The cell's size and the search's limits explain a part. The rest, which wasn't tested, is probably that real samples are off stoichiometry, and diffuse by clusters of defects or along boundaries. So diffusion in a real film may be many decades faster. The barrier wasn't checked apart from the other terms. In tests, a final mesh 1.6 times as dense moved 9 barriers by 0.01 eV on average (0.4% of their size, and 0.03 eV at most), and 21 vacancies' formation energies by 0.03 eV on average (1.4% of their size, and 0.13 eV at most). Cells of twice the size moved 14 barriers by 0.09 eV on average (3.0% of their size, and 0.39 eV at most), and 12 vacancies' formation energies by 0.07 eV on average (2.3% of their size, and 0.29 eV at most). VASP in our DFT code's place moved 7 barriers by 0.01 eV on average (0.3% of their size, and 0.02 eV at most), and 4 vacancies' formation energies by 0.01 eV on average (0.3% of their size, and 0.02 eV at most). The search can miss a lower path or form. Of 53 routes that a test searched again, twice as hard and with other potentials, 4 ended with a saddle or a resting form over 0.1 eV lower, and 2 with one that much higher, by up to 23% of the barrier. Binding energies are less sure in proportion. The denser mesh moved 7 of them by 0.03 eV on average (9% of their size, and 0.06 eV at most), and the larger cells moved 10 by 0.04 eV (10%, and 0.14 eV at most).", "host": {"name": "Ta₂N", "structure": "ε-Fe₂N type, a hexagonal metal with half its octahedral holes filled", "space_group": "P-31m (162)", "r²SCAN lattice constants, Å": [5.29, 5.29, 4.931], "r²SCAN bulk modulus, GPa": 298, "supercell": "108 sites, at least 11.67 Å from their images", "formation energy, eV per atom": {"r²SCAN": -1.03, "PBEsol": -1.06, "RPBE": -0.78, "optB86b-vdW": -1.03}, "r²SCAN mean Bader charges, e": {"Ta": 0.93, "N": -1.86}, "r²SCAN chemical potentials, in eV from the pure elements'": {"Ta-rich": {"Ta": 0.0, "N": -3.09}, "N-rich": {"Ta": -1.54, "N": 0.0}}}, "values": {"migration barrier, eV": {"r²SCAN": 3.51, "PBEsol": 3.56, "RPBE": 3.28, "optB86b-vdW": 3.44, "HSE06": 3.72}, "vacancy's formation energy, eV": {"against pure Ta": {"r²SCAN": 2.55, "PBEsol": 2.77, "RPBE": 2.24, "optB86b-vdW": 2.67}, "Ta-rich": {"r²SCAN": 2.55, "PBEsol": 2.77, "RPBE": 2.24, "optB86b-vdW": 2.67}, "N-rich": {"r²SCAN": 1.0, "PBEsol": 1.18, "RPBE": 1.06, "optB86b-vdW": 1.12}}, "activation energy with equilibrium vacancies, eV": {"Ta-rich": {"r²SCAN": 5.96, "PBEsol": 6.23, "RPBE": 5.42, "optB86b-vdW": 6.0}, "N-rich": {"r²SCAN": 4.42, "PBEsol": 4.64, "RPBE": 4.25, "optB86b-vdW": 4.45}}, "binding energy of the lowest pair, eV": {"r²SCAN": 0.1, "PBEsol": 0.1, "RPBE": 0.09, "optB86b-vdW": 0.11}, "activation energy at a fixed concentration of vacancies, eV": {"r²SCAN": 3.41, "PBEsol": 3.46, "RPBE": 3.18, "optB86b-vdW": 3.33}, "r²SCAN binding energy of a pair 5.26 Å apart, partly with the quicker settings, eV": -0.01, "the path's highest hop that moves the guest": {"in which": "the guest moves 2.83 Å", "its top over the lowest pair, eV": {"r²SCAN": 0.84, "PBEsol": 0.93, "RPBE": 0.77, "optB86b-vdW": 0.81}}, "directions": "That barrier is for travel within the (0 0 1) plane or any equivalent. A vacancy that goes further than 5.5 Å from the guest wasn't tried, and might open more directions at that barrier.", "migration barrier in all three dimensions (an upper bound), eV": {"r²SCAN": 3.92, "PBEsol": 3.9, "RPBE": 3.7, "optB86b-vdW": 3.76}, "agreement": "r²SCAN, PBEsol, RPBE and optB86b-vdW put the migration barrier from 3.28 to 3.56 eV, a spread of 8% of r²SCAN's value."}, "rates": {"about": "Each is log₁₀ of a rate in s⁻¹, as ν exp(−E/kT) with that functional's energy. ν is 3.2 THz, the frequency in a sine-shaped well of the limiting hop's r²SCAN height, length and mass. That leaves out the entropy and the number of equivalent hops, which can add two or more decades, and an error of 0.1 eV is 0.75 decades at 400 °C.", "one pair's passages over the highest saddle": {"100 °C": {"r²SCAN": -34.9, "PBEsol": -35.6, "RPBE": -31.8, "optB86b-vdW": -34.0}, "400 °C": {"r²SCAN": -13.8, "PBEsol": -14.2, "RPBE": -12.0, "optB86b-vdW": -13.3}, "800 °C": {"r²SCAN": -4.0, "PBEsol": -4.2, "RPBE": -2.9, "optB86b-vdW": -3.7}}}, "the lowest form, in r²SCAN": {"form": "The guest is on a site of Ta, 0.05 Å from its centre. Empty site: Ta (3.1 Å from the guest).", "guest's nearest atoms' distances, Å": {"N": [2.18, 2.18, 2.19]}, "guest's Bader charge, e": 1.29, "guest's Bader volume, Å³": 10.8, "guest's moment, μB": 0.0, "relaxation volume, Å³": -6.1, "atoms around the guest (x y z from it, Å)": "N -0.92 -1.54 -1.23; N -0.92 1.54 -1.23; N 1.75 0.00 1.31; Ta 0.84 -1.52 -2.44; Ta 0.84 1.52 -2.44; Ta 0.79 -1.52 2.46; Ta 0.79 1.52 2.46; Ta 2.59 -1.51 0.06; Ta 2.59 1.51 0.06; Ta -2.61 1.49 0.10; Ta -2.61 -1.49 0.10; Ta -1.79 0.00 -2.44; Ta -0.03 -3.03 0.05; Ta -0.03 3.03 0.05"}, "the highest saddle, in r²SCAN": {"on a hop in which": "an atom of Ta moves 2.94 Å", "that atom's nearest atoms' distances, Å": {"N": [1.94]}, "guest's nearest atoms' distances, Å": {"N": [2.06, 2.1, 2.62], "Ta": [2.62]}, "guest's moment, μB": 0.0, "relaxation volume, Å³": -1.1, "atoms around the guest (x y z from it, Å)": "N 1.65 -0.26 1.20; N -1.05 1.28 -1.30; Ta -1.54 -2.10 0.23; N -1.08 -1.75 -1.62; Ta 2.49 1.28 -0.03; Ta 0.73 1.28 2.38; Ta -0.16 2.82 -0.06; Ta 0.70 1.27 -2.55; Ta 2.41 -1.81 -0.07; Ta -2.78 1.18 -0.05; Ta 0.67 -1.73 2.38; Ta -1.96 -0.28 2.38; Ta 0.73 -1.77 -2.51; Ta -1.91 -0.20 -2.61; N 1.61 2.80 -1.28"}, "path": {"about": "Energies here are r²SCAN's with the quicker settings, over form A, which is the lowest with the final ones. These hops can be repeated without end, and each round advances the guest by 2.65 Å along [0 1 0] on average.", "forms": {"A": {"energy, eV": 0.0, "form": "The guest is on a site of Ta, 0.05 Å from its centre. Empty site: Ta (3.1 Å from the guest)."}, "B": {"energy, eV": 0.11, "form": "The guest is on a site of Ta, 0.11 Å from its centre. Empty site: Ta (3.0 Å from the guest)."}, "C": {"energy, eV": 0.19, "form": "The guest is on a site of Ta, 0.13 Å from its centre. Empty site: Ta (2.9 Å from the guest)."}}, "hops": [{"from": "A", "to": "B", "in which": "an atom of Ta moves 2.85 Å", "top, eV": 2.92}, {"from": "B", "to": "C", "in which": "an atom of Ta moves 2.94 Å", "top, eV": 3.52}, {"from": "C", "to": "B", "in which": "the guest moves 2.83 Å", "top, eV": 0.86}, {"from": "B", "to": "A", "in which": "an atom of Ta moves 2.85 Å", "top, eV": 2.92}]}, "run_times": ["r²SCAN relaxation of the perfect supercell, in our DFT code (108 atoms): 62 s on 16 vCPUs (AMD EPYC).", "r²SCAN single points at the full cutoff, on the fine mesh with a search for lower electronic states, and on the coarse mesh, in our DFT code, 10 runs (107 to 108 atoms): 356 to 768 s each on 32 vCPUs (AMD EPYC, Intel Xeon).", "single points in PBEsol, RPBE, optB86b-vdW, in our DFT code, 4 runs (107 to 108 atoms): 112 to 1,475 s each on 8 vCPUs (AMD EPYC).", "relaxations of a reference crystal or molecule in each functional, in our DFT code, 8 runs (1 to 9 atoms): 4 to 60 s each on 8 vCPUs (AMD EPYC).", "a search for forms and paths with the learned potential PET-OMat-S 1.0, which only proposes structures (107 atoms): 782 s on 8 vCPUs (AMD EPYC).", "a stretch of the search for the lowest path, which is many r²SCAN relaxations and elastic bands, in our DFT code, 3 runs (107 atoms): 63 to 2,954 s each on 16 vCPUs (AMD EPYC).", "single points in HSE06, in our DFT code (107 atoms): 56 s on one H200.", "a search for single sites' forms with the learned potential PET-OMat-S 1.0, which only proposes structures, 2 runs (107 to 108 atoms): 104 to 506 s each on 4 vCPUs (AMD EPYC).", "r²SCAN relaxations of one site, in our DFT code, 2 runs (107 to 108 atoms): 115 to 264 s each on 8 vCPUs (AMD EPYC)."]}